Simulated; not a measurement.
{"material": "amorphous Sn₄₂Ga₃₅Zn₂₃ oxide", "family": "amorphous oxide semiconductors", "design": {"base": "Sn", "second": "Zn", "second_percent": 23, "third": "Ga", "third_percent": 35, "fourth": null, "fourth_percent": 0}, "nominal_atomic_percent": {"Ga": 13.49, "O": 61.46, "Sn": 16.18, "Zn": 8.86}, "method": "One cell of this glass, which learned potentials quenched from the melt and DFT then relaxed. One cell's values scatter about the glass's. Springs kept the hot anions from pairing. So fast a quench leaves more disorder than a real glass has, and the composition may really crystallise or unmix. VASP then calculated the cells in r²SCAN+rVV10 at one k-point, without spin. A cell counts as relaxed if no force is over 0.15 eV/Å. A learned potential proposes how the ions follow a strain or a field, and directions in which it slides are pinned. That can leave one cell's modulus a fifth too high. The moduli are Voigt's averages, an upper bound. Neighbours are counted within 1.32 times the cation's usual distance to its three nearest anions, and their means are over the cations. The mean bond length averages each kind of bond's median. The formation energy is from the elements' crystals and molecules, whose runs had their own cutoff and k-meshes, with no correction. The electrons' responses are plain r²SCAN's. ε∞ is from our DFT code, by perturbation theory on a 3×3×3 mesh, with the cells as VASP had relaxed them. The ions' part of κ is VASP's, with Born charges from a finite field at one k-point. The spectrum is VASP's, of independent electrons on a 3×3×3 mesh, with the empty bands raised by HSE06's shift. Tauc's line is fitted where α is 30,000 to 200,000 per cm, and no gap is given where it ends well below the cells' lowest transitions. The index is at 633 nm, from our DFT code's ε∞, with that spectrum's dispersion.", "check_against_measurements": {"summary": "Against measurements on dense films and bulk glasses of oxides and oxynitrides, this method's mean error, and its root-mean-square error in a change, were: density 1% low and 5% (45 cases); Young's modulus 18% low and 21% (29 cases); index 1% high and 3% (34 cases); dielectric constant κ 3% low and 37% (76 cases); Tauc gap 13% low and 23% (31 cases, and 1 with no value). Over amorphous materials of all sorts, they were 1% high and 2% for 50 bond lengths, and 1% high and 13% for 53 coordination numbers. No formation energy or thermal conductivity was compared. Those cases had ε∞ from VASP's finite field at one k-point, so the index and κ with our DFT code's ε∞ haven't been compared with measurements.", "properties": {"density": {"bar": "met", "least_change_taken_as_resolved": "12%"}, "Young's modulus": {"bar": "missed, with an error in a change of 21% (23% among films), against a bar of 11% and 64% for predicting no change", "least_change_taken_as_resolved": "26%"}, "refractive index": {"bar": "missed, with an error in a change of 4.1% among films, against a bar of 3.5% and 19% for predicting no change", "least_change_taken_as_resolved": "7%"}, "dielectric constant κ": {"bar": "missed, with an error in a change of 37% (45% among films), against a bar of 15% and 90% for predicting no change", "least_change_taken_as_resolved": "57%"}, "mean bond length": {"bar": "missed, with an error in a change of 2.7% among films, against a bar of 2% and 22% for predicting no change", "least_change_taken_as_resolved": "4%"}, "mean coordination number": {"bar": "missed, with an error in a change of 13% (15% among films), against a bar of 10% and 69% for predicting no change", "least_change_taken_as_resolved": "17%"}}}, "atoms_in_the_cell": {"Ga": 14, "O": 62, "Sn": 16, "Zn": 9}, "density_g_per_cm3": 5.897, "youngs_modulus_gpa": 97.734, "mean_coordination": 5.077, "mean_bond_length_angstrom": 1.999, "formation_energy_ev_per_atom": -1.797, "static_dielectric_constant": 14.178, "refractive_index": 2.044, "bulk_modulus_gpa": 100.589, "shear_modulus_gpa": 36.521, "electronic_dielectric_constant": 4.0, "hse06_gap_between_levels_at_gamma_ev": 2.394, "failures": [], "structure_from_the_learned_potential": {"cubic_cell_side_angstrom": 10.799, "positions_angstrom": {"Ga": [[0.583, 6.818, 1.901], [0.149, 2.771, 4.599], [6.442, 0.812, 3.276], [1.678, 5.963, 9.065], [1.432, 10.788, 8.075], [10.786, 8.894, 10.494], [4.171, 2.788, 4.753], [7.67, 6.97, 5.921], [6.771, 1.347, 6.334], [7.33, 5.532, 0.49], [7.621, 2.509, 0.51], [8.755, 3.883, 6.36], [1.705, 4.704, 6.542], [5.993, 6.887, 8.924]], "O": [[2.48, 7.775, 5.119], [8.042, 10.338, 7.656], [4.106, 0.009, 10.298], [6.75, 8.533, 1.947], [1.513, 9.626, 9.545], [8.459, 4.203, 10.609], [3.45, 1.687, 1.803], [10.308, 7.172, 3.438], [4.095, 8.642, 0.734], [1.486, 3.232, 0.336], [4.755, 8.256, 8.48], [10.235, 2.381, 9.474], [2.146, 9.906, 3.639], [1.29, 5.521, 4.866], [5.6, 2.888, 6.018], [1.501, 2.949, 3.385], [6.865, 0.901, 1.449], [0.068, 5.653, 9.912], [2.263, 4.326, 8.434], [10.578, 9.232, 5.576], [8.267, 2.226, 6.997], [3.461, 4.388, 5.884], [5.177, 10.263, 2.884], [6.898, 7.666, 7.383], [7.849, 6.539, 9.535], [7.579, 7.952, 4.375], [2.299, 6.193, 2.365], [5.547, 0.542, 7.42], [3.206, 1.212, 4.861], [5.523, 2.361, 3.432], [5.085, 6.401, 5.297], [3.713, 4.695, 0.708], [9.34, 7.956, 0.666], [5.072, 9.291, 5.405], [4.594, 7.005, 2.921], [7.312, 1.702, 9.688], [9.329, 2.35, 1.384], [5.276, 5.204, 8.388], [2.929, 6.887, 9.968], [7.385, 5.123, 6.08], [9.153, 9.945, 2.757], [6.515, 3.841, 1.204], [2.694, 9.864, 7.204], [9.464, 6.941, 6.41], [9.923, 8.251, 8.873], [4.437, 2.546, 10.314], [1.147, 8.151, 0.875], [2.148, 1.504, 8.826], [3.875, 4.199, 3.398], [9.697, 10.525, 10.522], [10.727, 5.009, 1.777], [0.858, 3.053, 6.28], [9.795, 4.489, 7.697], [5.737, 6.437, 0.018], [9.418, 3.797, 4.604], [6.605, 9.609, 9.983], [7.99, 6.024, 2.19], [7.491, 0.566, 4.765], [10.666, 1.063, 3.828], [1.072, 6.427, 7.355], [10.546, 0.382, 7.596], [1.19, 0.578, 1.29]], "Sn": [[8.606, 7.972, 2.502], [10.004, 0.498, 1.577], [2.62, 1.53, 10.747], [2.02, 0.996, 3.16], [8.928, 1.042, 8.692], [0.468, 7.358, 5.372], [3.313, 6.037, 4.275], [9.575, 6.294, 8.421], [3.937, 6.672, 1.026], [4.742, 3.253, 1.753], [5.701, 8.426, 3.739], [5.692, 9.983, 0.879], [10.377, 3.833, 0.091], [3.156, 9.785, 5.32], [5.407, 4.84, 6.462], [3.363, 8.933, 9.658]], "Zn": [[9.632, 9.353, 7.239], [9.256, 4.928, 3.094], [6.104, 9.488, 7.572], [5.434, 1.219, 9.197], [1.919, 4.23, 2.018], [0.787, 2.792, 8.194], [9.444, 10.53, 4.629], [8.127, 8.554, 10.064], [3.985, 4.228, 9.506]]}}, "structure_relaxed_by_dft": {"cubic_cell_side_angstrom": 10.785, "positions_angstrom": {"Ga": [[0.57, 6.812, 1.896], [0.16, 2.761, 4.579], [6.451, 0.81, 3.268], [1.662, 5.971, 9.038], [1.432, 0.001, 8.056], [10.78, 8.895, 10.489], [4.166, 2.777, 4.765], [7.648, 6.965, 5.91], [6.774, 1.315, 6.337], [7.309, 5.532, 0.496], [7.609, 2.515, 0.5], [8.753, 3.868, 6.348], [1.705, 4.691, 6.529], [5.973, 6.874, 8.925]], "O": [[2.484, 7.761, 5.107], [8.029, 10.327, 7.637], [4.096, 0.012, 10.279], [6.738, 8.532, 1.931], [1.506, 9.64, 9.543], [8.445, 4.202, 10.584], [3.457, 1.675, 1.798], [10.284, 7.154, 3.444], [4.082, 8.642, 0.732], [1.49, 3.23, 0.327], [4.732, 8.234, 8.46], [10.225, 2.374, 9.471], [2.178, 9.871, 3.607], [1.291, 5.503, 4.844], [5.616, 2.874, 6.016], [1.523, 2.936, 3.371], [6.866, 0.898, 1.435], [0.056, 5.657, 9.901], [2.251, 4.326, 8.418], [10.59, 9.226, 5.561], [8.27, 2.214, 6.996], [3.468, 4.365, 5.887], [5.159, 10.262, 2.876], [6.903, 7.653, 7.395], [7.83, 6.534, 9.548], [7.567, 7.962, 4.368], [2.292, 6.196, 2.369], [5.515, 0.532, 7.408], [3.193, 1.194, 4.873], [5.518, 2.351, 3.433], [5.089, 6.388, 5.302], [3.703, 4.693, 0.719], [9.343, 7.936, 0.671], [5.073, 9.284, 5.4], [4.598, 6.998, 2.921], [7.299, 1.703, 9.663], [9.319, 2.359, 1.389], [5.268, 5.182, 8.386], [2.916, 6.882, 9.958], [7.384, 5.112, 6.083], [9.126, 9.933, 2.754], [6.507, 3.845, 1.218], [2.674, 9.817, 7.196], [9.451, 6.944, 6.405], [9.91, 8.248, 8.867], [4.438, 2.55, 10.309], [1.162, 8.155, 0.884], [2.162, 1.516, 8.799], [3.886, 4.203, 3.408], [9.667, 10.518, 10.515], [10.709, 4.996, 1.774], [0.857, 3.033, 6.268], [9.802, 4.491, 7.683], [5.704, 6.429, 0.028], [9.403, 3.777, 4.585], [6.585, 9.582, 9.959], [7.968, 6.026, 2.197], [7.499, 0.541, 4.76], [10.66, 1.045, 3.8], [1.085, 6.44, 7.321], [10.53, 0.383, 7.576], [1.188, 0.573, 1.274]], "Sn": [[8.589, 7.968, 2.502], [9.99, 0.508, 1.591], [2.617, 1.529, 10.726], [2.034, 0.977, 3.145], [8.922, 1.039, 8.68], [0.472, 7.34, 5.368], [3.316, 6.031, 4.272], [9.533, 6.289, 8.421], [3.909, 6.675, 1.034], [4.734, 3.256, 1.762], [5.693, 8.431, 3.727], [5.675, 9.98, 0.867], [10.365, 3.832, 0.091], [3.155, 9.773, 5.314], [5.41, 4.821, 6.461], [3.349, 8.925, 9.636]], "Zn": [[9.622, 9.329, 7.219], [9.23, 4.919, 3.093], [6.105, 9.472, 7.607], [5.422, 1.228, 9.177], [1.914, 4.233, 2.014], [0.783, 2.8, 8.186], [9.421, 10.512, 4.633], [8.137, 8.572, 10.048], [3.963, 4.237, 9.507]]}}, "run_times": ["r²SCAN response to a field in our DFT code, 4 runs (101 to 104 atoms): 28 to 32 s each on one H100."]}